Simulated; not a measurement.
{"formula": "Co12Pt17", "space_group": "I-43m", "property": "magnetocrystalline anisotropy and orbital moments", "method": {"name": "r²SCAN with spin–orbit coupling, by second variation with a local stand-in for r²SCAN's exchange–correlation kernel in the spins' response", "program": "dft", "known_error": "We haven't tested its orbital moments against measurements."}, "notes": ["Orbital moments are means over a site's atoms, within atomic spheres, in second variation, and positive where parallel to the atom's spin.", "The finest k-mesh has 125 points, with 215 empty bands and a smearing of 0.1 eV.", "An element's sites are numbered as they come in the structure.", "The remaining notes are on the crystal's structure and ground state.", "r²SCAN puts the magnetic metals Cr, Fe and Co too low in energy beside many of their compounds, so one that has been made can seem unstable, most of all where that element is among its competing phases.", "r²SCAN can give a metal moments that are too large, or that the real one lacks, and can choose the wrong order."], "values": {"anisotropy_constant_MJ_per_m3": null, "spin_magnetisation_T": 0.93, "orbital_moments_μB": {"spins along a": {"Co": 0.03, "Pt1": 0.115, "Pt2": 0.083, "Pt3": 0.087}}}, "structure": {"cell": {"a": 9.268}, "sites": [["Co", "24g", 0.0891, 0.0891, 0.2731], ["Pt", "2a", 0, 0, 0], ["Pt", "8c", 0.331, 0.331, 0.331], ["Pt", "24g", 0.1467, 0.1467, 0.5363]], "relaxed_in": "r²SCAN", "starting_structure": "a calculated one from the Alexandria database"}, "ground_state": {"method": "r²SCAN", "program": "dft", "energy_above_hull_meV_per_atom": 67, "magnetic_order": "ferromagnetic"}, "notes_on_the_results": {"notes": ["Spin–orbit coupling is added to the collinear state by second variation. In r²SCAN the spin moments within atomic spheres are Co 2.22, Pt1 0.39, Pt2 0.34, Pt3 0.39 μB.", "The crystal and its order are cubic, so to second order in the coupling no direction is favoured. The fourth-order constant that is left isn't calculated. In a metal it is usually some hundredths of a MJ/m³, but can be much more where an atom has a large orbital moment."]}, "run_times": {"this_property": ["r²SCAN single point with force-theorem magnetic anisotropy (29 atoms, 5×5×5 k-mesh, spin-polarised): 2.3 min on 16 vCPUs (AMD EPYC)."]}}